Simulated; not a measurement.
{"formula": "Ba2AlBi2", "space_group": "Ibam", "property": "orbital make-up of the electronic states", "method": {"name": "r²SCAN+rVV10, with Löwdin's projections of the states", "program": "our DFT code", "known_error": "In our tests on 61 crystals, our DFT code and VASP agreed within 0.05 eV on a centre and 1 point on a share nine times in ten, but another choice of orbitals often changes a share by 10 to 60% of itself, and typically moves a centre by 0.1 eV, or by 0.3 for an early metal's d and 0.7 for a metal's p."}, "notes": ["Our DFT code projects the states on free atoms' orbitals, made orthogonal by Löwdin's method, and our own script averages over energy, so counts and shares are approximate.", "A shell's centre is the mean energy of the middle 80% of its filled states, over all its element's atoms, and its marks are the means around their 10% and 90% points. Its count includes its share of the bonds, so a formally empty shell has one too.", "Energies are from the Fermi level, and states are counted down to −17 eV. A shell may have gaps between its marks, so its centre is a mean and needn't be a level. Weight in a distant band can pull a mark far out, and the centre too.", "Densities of states are of both spins, and are converged to about 5%, except beside narrow peaks and in dips. Those at the Fermi level are averaged over about 0.1 eV, so beside a steep edge they take in its tail.", "The rest of the states lies in shells that aren't named, such as most elements' outer s, or in no orbital, as between the atoms. Most metals' empty p shells aren't projected on, so their neighbours' counts and shares take in part of that weight.", "The empty d shell of Ba is projected on for the shares, and not for the counts.", "The d shell of Ba is wide enough to take in part of the neighbours' states, so its weight at the Fermi level can be too high.", "These states are calculated without spin–orbit coupling, which would split Ba 5p and Bi 6p."], "values": {"filled_shells": {"Ba 5p": {"electrons_per_atom": 6.0, "centre_eV": -14.61, "lower_mark_eV": -14.8, "upper_mark_eV": -14.3}, "Al 3p": {"electrons_per_atom": 2.0, "centre_eV": null, "lower_mark_eV": null, "upper_mark_eV": -2.3}, "Bi 6s": {"electrons_per_atom": 1.7, "centre_eV": -11.21, "lower_mark_eV": -11.8, "upper_mark_eV": -9.0}, "Bi 6p": {"electrons_per_atom": 4.3, "centre_eV": -2.57, "lower_mark_eV": -4.9, "upper_mark_eV": -1.4}}, "states_at_the_fermi_level_per_eV_per_atom": 0.52, "mean_states_per_eV_per_atom_in_ranges_from_the_fermi_level": {"−1.5 to 0 eV": 0.21, "−0.3 to 0 eV": 0.5, "0 to 0.3 eV": 0.43, "0 to 1.5 eV": 0.76}, "shares_at_the_fermi_level_percent": {"Ba 5d": 51, "Bi 6p": 19, "Al 3p": 5, "Bi 6s": 1, "the rest": 23}, "states_at_the_fermi_level_per_eV_per_atom_of_its_element": {"Ba 5d": 0.67, "Al 3p": 0.14, "Bi 6s": 0.015, "Bi 6p": 0.25}}, "structure": {"cell": {"a": 7.337, "b": 14.469, "c": 7.186}, "sites": [["Ba", "8j", 0.1992, 0.3624, 0], ["Al", "4a", 0, 0, 0.25], ["Bi", "8j", 0.2108, 0.1159, 0]], "relaxed_in": "r²SCAN+rVV10", "starting_structure": "a calculated one from the Alexandria database"}, "ground_state": {"method": "r²SCAN+rVV10", "program": "our DFT code", "energy_above_hull_meV_per_atom": 117, "magnetic_order": "none"}, "notes_on_the_results": {"notes": ["Part of Al 3p lies far down, among the s bands, which pull its lower mark down to −12.0 eV, and can pull its centre too, which comes out at −4.62 eV, so neither is given as a value.", "Within 1.5 eV of the Fermi level the density of states, per eV and atom and averaged over about 0.1 eV, is highest (1.07) at the upper end of that range. Unaveraged, it is under 0.002, as in a gap or a very light band, from about −1.12 to −0.62 eV."]}, "run_times": {"this_property": ["Our DFT code, r²SCAN+rVV10 single point with density of states, 2 runs (10 atoms, 6×6×6 k-mesh, 10×10×10 k-mesh for the density of states): 40 to 44 s each on 16 vCPUs (AMD EPYC).", "Of these, the runs added for the analysis of the shells (methods run: r²SCAN+rVV10) used 12 vCPU-minutes.", "Of these, the runs added for the analysis of the Fermi level (methods run: r²SCAN+rVV10) used 11 vCPU-minutes.", "A calculation may also rest on runs that weren't added for it."]}}